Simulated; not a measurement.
{"step": "MoCl4* + SiH3* → MoCl3* + SiH3Cl*", "face": "Mo₃Si(110)", "about": "Part of a network of reactions for the thermal atomic layer deposition of Mo3Si on itself. The slab was cut from the crystal at rev-vdW-DF2's lattice (a = 4.891 Å), and is 6.7 Å thick, with its lowest 44% of atoms held and Si outermost. In rev-vdW-DF2 it had the lowest surface energy of 15 endings of 5 low-index faces that aren't polar, each in its smallest cell, at chemical potentials midway between those of the film's equilibria with its two neighbouring solids. In rev-vdW-DF2's tests of this slab with Cl, CO and an adatom, a finer k-mesh than the energies' moved an energy of adsorption by up to 0.008 eV (0.5%), a wider cell (where the site was the same) by 0.005 eV (0.3%), and more held layers by 0.05 eV (3.1%), where the percentages are of those energies' mean size.", "method": "Plane-wave PAW DFT in our DFT code. rev-vdW-DF2 made the structures and vibrations, from starts that learned potentials proposed, and r²SCAN+rVV10, optB88-vdW and RPBE are single points on those structures. optB88-vdW is close kin to rev-vdW-DF2, so their agreement shows little, and RPBE has no dispersion, so it binds large fragments too weakly. A star marks what is adsorbed. Each fragment is alone in its cell on a clean face, where a film that grows is crowded and rough. Energies are electronic, with no zero-point energy unless they say so. The slab is Mo48Si24, with its lowest 32 atoms held, in a cell of 1.35 nm² by 22.5 Å, with a dipole correction. Its k-mesh is 2×2 shifted for structures and 3×3 shifted for energies, which are extrapolated from a Gaussian smearing of 0.2 eV. Each energy had a search for lower electronic states. rev-vdW-DF2's also tested for a magnet, and the other methods have spin only where it found one. Wavenumbers are with the slab held still, so by the reduced mass the stretch of a bond to one of its atoms is too low, by up to about half where that atom is much the lighter. Reactants and products are each at their lowest found, and apart, from runs that aren't among those timed here. For a metal complex that any cycle doses, a whole silane, H2, O2, O3 and N2O, that is only among the forms in which it lands from the gas. Atoms count as bonded within 1.22 times the sum of their covalent radii plus 0.1 Å, and hollows of different stacking aren't told apart.", "search": "The learned potential PET-MAD began 18 scans and 40 guesses with the bonds half made, and refined the lowest, which it also tried at 24 other places. Another learned potential climbed from 32 copies of the lowest tops. DFT tried 1 of the lowest paths, and a lower one may exist. Moves between sites and conformers are taken to be faster than the step. One calculator jumped between all these structures, which is the likely cause of any warning on its trajectory's energy.", "known_errors": ["Against 15 barriers of small molecules on Ru, Rh, Ir and NiAl, derived from measurements (three are those of functionals that match molecular beams, one of them RPBE), the mean absolute error was 0.41 eV (46% of the mean size) in rev-vdW-DF2, 0.50 (55%) in r²SCAN+rVV10, 0.35 (39%) in optB88-vdW and 0.16 (18%) in RPBE. On average rev-vdW-DF2 put the 7 from the gas 0.56 eV (77%) too low, the 5 splittings on the surface 0.29 eV (31%) too low and the 3 recombinations 0.28 eV (22%) too high. In rev-vdW-DF2, 29 differences between them of over 0.2 eV (0.87 on average) were 58% off, and 86% had the right sign. So rev-vdW-DF2 missed our pass mark (0.2 eV and 25%, with differences under 50% off and 85% right in sign). RPBE met it. Trends between faces are barely tested. No measured case had a halogen, a precursor or a large ligand, or was on Mo or a silicide.", "In all 26 whole reactions that were checked against tabulated enthalpies (of metal halides, carbonyls and RuO₄), all four methods put the way from the gaseous precursor to the film too far uphill, by a mean 1.6 to 1.9 eV a molecule (47% to 57% of the mean size). Their spread doesn't show this error, and how it's shared among the steps is unknown.", "A random 162 steps were searched again on PET-MAD alone, about three times as hard and from another seed. In rev-vdW-DF2 its top was over 0.1 eV lower (about 14% of a typical barrier) in 24, and that much higher in 11. Only 10 of the lower ones were converged saddles that lead to the products, and those were at most 0.5 eV lower.", "As a test of the program alone, VASP made r²SCAN+rVV10 single points on the same structures for 1099 steps of smaller fragments without spin. Its barriers differed from our DFT code's by a mean 0.004 eV (0.6% of their mean size), and by at most 0.03."], "outcome": "The top is a saddle that was converged on DFT's forces, with a negative curvature along its mode. DFT relaxations from its two sides gave the structures before and after it. Those could stop at 0.05 eV/Å, so either may be a shelf and no true minimum.", "top_above_the_reactants_eV": {"rev-vdW-DF2": 0.74, "r²SCAN+rVV10": 0.76, "optB88-vdW": 0.69, "RPBE": 0.62, "range": "0.14 eV, 20% of their mean size (0.07 eV without RPBE)"}, "reaction_energy_eV": {"rev-vdW-DF2": -0.54, "r²SCAN+rVV10": -0.55, "optB88-vdW": -0.53, "RPBE": -0.66, "range": "0.13 eV, 23% of their mean size (0.02 eV without RPBE)", "signs": "agree"}, "rates": {"about": "By transition-state theory, at kT/h over the highest in free energy of the top and the two sides, with no tunnelling, diffusion or count of equivalent paths. Where two fragments meet, a constant is per site, and is to be multiplied by both coverages. The adsorbate's atoms vibrate harmonically on a rigid slab, with imaginary modes and those under 50 cm⁻¹ raised to that, which understates the entropy of what is loosely bound.", "°C": [200, 300, 400], "forward": {"rev-vdW-DF2_zero_point_change_to_the_top_eV": 0.02, "rev-vdW-DF2_prefactor_over_the_top_at_300_°C_per_s": "5.2e+12", "log10_rate_constant_per_s": {"rev-vdW-DF2": [4.7, 6.1, 7.1], "r²SCAN+rVV10": [4.4, 5.9, 6.9], "optB88-vdW": [5.1, 6.4, 7.4], "RPBE": [5.9, 7.1, 7.9], "range": [1.5, 1.2, 1.0], "range_without_RPBE": [0.7, 0.5, 0.5]}}, "backward": {"rev-vdW-DF2_zero_point_change_to_the_top_eV": -0.01, "rev-vdW-DF2_prefactor_over_the_top_at_300_°C_per_s": "2.0e+12", "log10_rate_constant_per_s": {"rev-vdW-DF2": [-1.2, 1.2, 2.9], "r²SCAN+rVV10": [-1.5, 0.9, 2.6], "optB88-vdW": [-0.6, 1.7, 3.3], "RPBE": [-1.2, 1.1, 2.8], "range": [0.9, 0.8, 0.7], "range_without_RPBE": [0.9, 0.8, 0.7]}}}, "in_rev-vdW-DF2": {"apart": {"MoCl4*": "Mo to 3 Mo and 1 Si; Cl to 1 Si (×2); Cl to 1 Mo (×2)", "SiH3*": "Si to 2 Mo and 2 Si; H to 1 Mo (×2)", "MoCl3*": "Mo to 4 Mo and 2 Si; Cl to 1 Mo (×2); Cl to 1 Si", "SiH3Cl*": "Si to 2 Mo and 2 Si; H to 1 Mo (×2)"}, "along_the_path": {"before": {"eV_against_the_top_on_the_structures_mesh": -0.42, "parting_Mo1–Cl5_Å": 2.31, "forming_Cl5–Si6_Å": 3.79, "bonded": "Mo to 2 Mo and 2 Si; Cl to 1 Mo; Cl to 1 Si (×2); Si to 2 Mo and 2 Si; H to 1 Mo (×2)"}, "top": {"eV_against_the_top_on_the_structures_mesh": 0.0, "parting_Mo1–Cl5_Å": 2.79, "forming_Cl5–Si6_Å": 2.32, "bonded": "Mo to 2 Mo and 2 Si; Cl to 1 Mo; Cl to 1 Si; Si to 2 Mo and 2 Si; H to 1 Mo (×2)"}, "after": {"eV_against_the_top_on_the_structures_mesh": -0.32, "parting_Mo1–Cl5_Å": 4.22, "forming_Cl5–Si6_Å": 2.1, "bonded": "Mo to 2 Mo and 2 Si; Cl to 1 Mo; Cl to 1 Si; Si to 2 Mo and 2 Si; H to 1 Mo (×2)"}}, "at_the_top": {"bonds_to_the_slab_Å": {"Mo1–Mo(s)": [2.47, 3.16], "Mo1–Si(s)": [2.69, 2.88], "Cl2–Mo(s)": [2.5], "Cl4–Si(s)": [2.35], "Si6–Mo(s)": [2.55, 2.6], "Si6–Si(s)": [2.67, 2.73], "H8–Mo(s)": [1.8], "H9–Mo(s)": [1.82]}, "own_bonds_Å": {"Mo1–Cl2": 2.42, "Mo1–Cl3": 2.31, "Mo1–Cl4": 2.51, "Mo1–Cl5": 2.79, "Cl5–Si6": 2.32, "Si6–H7": 1.49, "Si6–H8": 1.68, "Si6–H9": 1.74}, "bader_charge_e": -1.1, "bader_charges_e": {"Mo1": 1.03, "Cl2": -0.52, "Cl3": -0.51, "Cl4": -0.6, "Cl5": -0.65, "Si6": 1.74, "H7": -0.61, "H8": -0.5, "H9": -0.48}, "work_function_eV": {"clean": 4.7, "with_it": 5.07}, "d_band_centre_of_the_bonded_atoms_when_clean_eV": -0.28, "largest_move_of_a_slab_atom_Å": 0.21, "wavenumbers_cm-1": "64i 44 65 74 87 116 119 132 148 177 189 202 223 239 258 287 314 356 534 563 669 746 1025 1201 1524 1616 2158", "structure_Å": "Mo1 0.00 0.00 1.78; Cl2 2.41 -0.09 2.04; Cl3 -0.75 -1.85 2.95; Cl4 0.63 2.35 2.40; Cl5 -2.41 0.98 2.78; Si6 -3.13 2.82 1.58; H7 -3.23 3.68 2.78; H8 -1.51 3.06 1.22; H9 -4.87 2.76 1.43; Mo(s) -0.89 0.01 -0.53; Mo(s) 2.26 0.23 -0.43; Si(s) 0.69 -1.97 0.07; Si(s) 0.60 2.22 0.05; Mo(s) -4.84 2.75 -0.39; Mo(s) -1.76 3.06 -0.56; Si(s) -3.27 0.74 -0.09; Si(s) -3.39 5.02 -0.02"}}, "run_times": ["a search for a fragment's poses with the learned potential PET-MAD (77 atoms): 916 s on 16 vCPUs (AMD EPYC).", "a search for a step's saddles with the learned potential PET-MAD (81 atoms): 1,440 s on 16 vCPUs (AMD EPYC).", "rev-vdW-DF2 search for a saddle and its ends in our DFT code, with the learned potential PET-MAD choosing the steps, 2 runs (81 atoms): 489 to 1,207 s each on 16 vCPUs (AMD EPYC).", "rev-vdW-DF2 relaxation of a slab in our DFT code (72 atoms): 31 s on 16 vCPUs (AMD EPYC).", "rev-vdW-DF2 single point on a slab in our DFT code, with a search for lower electronic states, 3 runs (72 to 81 atoms): 19 to 369 s each on 16 vCPUs (AMD EPYC).", "r²SCAN+rVV10 single point on a slab in our DFT code, with a search for lower electronic states, 2 runs (72 to 81 atoms): 95 to 180 s each on 16 vCPUs (AMD EPYC).", "optB88-vdW single point on a slab in our DFT code, with a search for lower electronic states, 2 runs (72 to 81 atoms): 30 to 78 s each on 16 vCPUs (AMD EPYC).", "RPBE single point on a slab in our DFT code, with a search for lower electronic states, 2 runs (72 to 81 atoms): 39 to 56 s each on 16 vCPUs (AMD EPYC).", "searches for saddles and their ends with a learned potential, and not DFT (81 atoms): 27 s on one shared H100.", "rev-vdW-DF2 force constants of an adsorbate by finite differences in our DFT code, 2 runs (81 atoms): 802 to 1,068 s each on 16 vCPUs (AMD EPYC)."]}